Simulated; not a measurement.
{"formula": "CeCoIn5", "space_group": "P4/mmm", "property": "the elastic constants, and the bulk, shear and Young's moduli", "method": {"name": "small strains, starting from the crystal as relaxed in r²SCAN+D3", "program": "our DFT code", "run_in": "r²SCAN+D3", "as_run": ["Our DFT code strained the relaxed crystal, in r²SCAN+D3."], "in_general": "The cell is strained slightly along each independent direction, its atoms are relaxed, and the elastic constants are read from the stresses, in the ground state's own method and magnetic order. The moduli are Hill's means for a dense polycrystal at 0 K. They say how a perfect crystal gives at first, and nothing of when it yields or breaks. Our DFT code, VASP or ABINIT gives the forces and stresses, and our own scripts fit the constants to them. Outside our DFT code they also relax the atoms, and they correct VASP's stress for its cutoff."}, "notes": ["Our DFT code strained the relaxed crystal, in r²SCAN+D3."], "values": {"bulk_modulus_in_GPa": 70, "shear_modulus_in_GPa": 44, "Young's_modulus_in_GPa": 108}, "structure": {"cell": {"a": 4.601, "c": 7.453}, "sites": [["Ce", "1a", 0, 0, 0], ["Co", "1b", 0, 0, 0.5], ["In", "1c", 0.5, 0.5, 0], ["In", "4i", 0, 0.5, 0.3087]], "relaxed_in": "r²SCAN+D3", "starting_structure": "a measured one from the Crystallography Open Database"}, "notes_on_the_results": {"notes": ["Elastic constants in GPa (atoms relaxed under strains of about 2%, x along a and y in the plane of a and b): C₁₁ = 127, C₁₂ = 28.8, C₁₃ = 45.4, C₃₃ = 135, C₄₄ = 41.2, C₆₆ = 46.8.", "A polycrystal, by Hill's mean: bulk modulus 69.6 GPa, shear modulus 43.7 GPa, Young's modulus 108 GPa, Poisson's ratio 0.24."]}, "run_times": {"this_calculation": ["Our DFT code, r²SCAN+D3 relaxation in a fixed cell for the elastic constants, 5 runs (14 atoms, 1,089 k-points, spin-polarised): from 2.5 min (3 steps) to 10 min (4 steps) on 16 vCPUs, summing to 30 min."]}}